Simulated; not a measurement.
{"formula": "MnSnO4", "space_group": "I-4m2", "property": "plasma frequency and Fermi velocity", "method": {"name": "r²SCAN+U (U = 1.7 eV on Mn)", "program": "The DFT code and BoltzTraP2 26.3.1", "known_error": "In our tests on 28 metals, its plasma frequencies missed the measured ones by 13% in the median and were mostly too high, most of all in the magnets Fe and FeSn, at 1.7 and 2.6 times the measured."}, "notes": ["These figures depend on the U, and this method can leave a real Mott insulator metallic.", "These are the figures of the magnetic order that is given, and can change much with that order.", "The remaining notes are on the crystal's structure and ground state.", "r²SCAN+U can choose the wrong magnetic order, or give one to a crystal that really has none."], "caution": "Some of these results are doubtful; see the notes after them.", "values": {"plasma_frequency_eV": null, "rms_fermi_velocity_1e5_m_per_s": null, "resistivity_times_mean_free_path_1e-16_ohm_m2": null, "spin_polarisation_of_current_percent": null}, "structure": {"cell": {"a": 3.843, "c": 9.793}, "sites": [["Mn", "2a", 0, 0, 0], ["Sn", "2c", 0, 0.5, 0.25], ["O", "4e", 0, 0, 0.1922], ["O", "4f", 0, 0.5, 0.0362]], "relaxed_in": "r²SCAN+U (U = 1.7 eV on Mn)", "starting_structure": "a calculated one from the Alexandria database"}, "ground_state": {"method": "r²SCAN+U", "program": "dft", "energy_above_hull_meV_per_atom": 147, "magnetic_order": "ferromagnetic", "kind_of_order_is_decided_in_this_method": false}, "notes_on_the_results": {"notes": ["BoltzTraP2 interpolated the bands from 625 irreducible k-points. The sums over the Fermi surface are at 300 K, without spin–orbit coupling. The plasma frequency is Drude's, unscreened. All electrons are taken to have one mean free path λ, which isn't calculated. Correlations that make electrons heavier are left out. The figures below failed a check, so they are only a guide, and aren't given as values.", "The plasma frequency is 0.48 eV in the ab plane and 0.09 along c, with a root mean square of 0.39. The root-mean-square velocity is 2.34 × 10⁵ m/s.", "The resistivity times λ is 805 × 10⁻¹⁶ Ω m² in the ab plane and 6900 along c, with a harmonic mean of 1100. A product of over 999 isn't given as a value, since it is only rough, and the k-mesh's noise can make it far too low.", "The mean plasma frequency is 0.38 eV for the majority spin and 0.08 eV for the minority spin, which add in squares. In these sums the two spins have 0.00 and 0.01 states per eV and atom. With one relaxation time, the current's spin polarisation is 92%, in favour of the majority spin.", "With under 0.02 states per eV and atom at the Fermi level the sums are unsure, since the k-meshes may miss or misjudge such small pockets of carriers.", "A plasma frequency under 0.2 eV may be mostly the k-mesh's noise.", "The remaining notes are on the crystal's structure and ground state.", "The crystal lies 147 meV per atom above another structure of this formula, one from our own calculations in space group Pbcn.", "The magnetic order is undecided, since the lowest states are too close to rank with confidence.", "The crystal comes out as a metal with its U, which suits insulators: a U favours moments, and an order of charges or orbitals that would open a gap can be missed."]}, "run_times": {"this_property": ["r²SCAN+U single point with band energies, 5 runs (6 atoms, 2,304 k-points, spin-polarised): from 8 s (bands at 100 k-points) to 39 s (bands at 320 k-points) on 16 vCPUs, summing to 1.9 min.", "BoltzTraP2, band interpolation and Boltzmann transport, 3 runs (6 atoms, 4 bands): from 3 s (100 irreducible k-points) to 5 s (625 irreducible k-points) on 4 vCPUs, summing to 11 s.", "Together these used 31 vCPU-minutes."]}}